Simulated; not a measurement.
{"step": "SiHBr* → SiH* + Br*", "face": "NbSi₂(10-12)", "about": "Part of a network of reactions for the thermal atomic layer deposition of NbSi2 on itself. The slab was cut from the crystal at rev-vdW-DF2's lattice (a = 4.810, c = 6.607 Å), and is 7.6 Å thick, with its lowest 52% of atoms held and Si outermost. In rev-vdW-DF2 it had the lowest surface energy, by only 1 to 3%, of 24 endings of 6 low-index faces that aren't polar, each in its smallest cell, at chemical potentials midway between those of the film's equilibria with its two neighbouring solids. In rev-vdW-DF2's tests of this slab with Cl, CO and an adatom, a finer k-mesh than the energies' moved an energy of adsorption by up to 0.006 eV (0.5%), a wider cell (where the site was the same) by 0.01 eV (1.0%), and more held layers by 0.03 eV (2.5%), where the percentages are of those energies' mean size.", "method": "Plane-wave PAW DFT in our DFT code. rev-vdW-DF2 made the structures and vibrations, from starts that learned potentials proposed, and r²SCAN+rVV10, optB88-vdW and RPBE are single points on those structures. optB88-vdW is close kin to rev-vdW-DF2, so their agreement shows little, and RPBE has no dispersion, so it binds large fragments too weakly. A star marks what is adsorbed. Each fragment is alone in its cell on a clean face, where a film that grows is crowded and rough. Energies are electronic, with no zero-point energy unless they say so. The slab is Nb27Si60, with its lowest 45 atoms held, in a cell of 1.53 nm² by 25 Å, with a dipole correction. Its k-mesh is 2×2 shifted for structures and 3×3 shifted for energies, which are extrapolated from a Gaussian smearing of 0.2 eV. Each energy had a search for lower electronic states. rev-vdW-DF2's also tested for a magnet, and the other methods have spin only where it found one. Wavenumbers are with the slab held still, so by the reduced mass the stretch of a bond to one of its atoms is too low, by up to about half where that atom is much the lighter. Reactants and products are each at their lowest found, and apart, from runs that aren't among those timed here. Atoms count as bonded within 1.22 times the sum of their covalent radii plus 0.1 Å, and hollows of different stacking aren't told apart.", "search": "The learned potential PET-MAD began 18 scans and 40 guesses with the bonds half made, and refined the lowest, which it also tried at 24 other places. Another learned potential climbed from 32 copies of the lowest tops. DFT tried 4 of the lowest paths, and a lower one may exist. Moves between sites and conformers are taken to be faster than the step. One calculator jumped between all these structures, which is the likely cause of any warning on its trajectory's energy.", "known_errors": ["Against 15 barriers of small molecules on Ru, Rh, Ir and NiAl, derived from measurements (three are those of functionals that match molecular beams, one of them RPBE), the mean absolute error was 0.41 eV (46% of the mean size) in rev-vdW-DF2, 0.50 (55%) in r²SCAN+rVV10, 0.35 (39%) in optB88-vdW and 0.16 (18%) in RPBE. On average rev-vdW-DF2 put the 7 from the gas 0.56 eV (77%) too low, the 5 splittings on the surface 0.29 eV (31%) too low and the 3 recombinations 0.28 eV (22%) too high. In rev-vdW-DF2, 29 differences between them of over 0.2 eV (0.87 on average) were 58% off, and 86% had the right sign. So rev-vdW-DF2 missed our pass mark (0.2 eV and 25%, with differences under 50% off and 85% right in sign). RPBE met it. Trends between faces are barely tested. No measured case had a halogen, a precursor or a large ligand, or was on Mo or a silicide.", "A random 162 steps were searched again on PET-MAD alone, about three times as hard and from another seed. In rev-vdW-DF2 its top was over 0.1 eV lower (about 14% of a typical barrier) in 24, and that much higher in 11. Only 10 of the lower ones were converged saddles that lead to the products, and those were at most 0.5 eV lower.", "As a test of the program alone, VASP made r²SCAN+rVV10 single points on the same structures for 1099 steps of smaller fragments without spin. Its barriers differed from our DFT code's by a mean 0.004 eV (0.6% of their mean size), and by at most 0.03."], "outcome": "The top is a saddle that was converged on DFT's forces, with a negative curvature along its mode. DFT relaxations from its two sides gave the structures before and after it. Those could stop at 0.05 eV/Å, so either may be a shelf and no true minimum.", "top_above_the_reactants_eV": {"rev-vdW-DF2": 0.42, "r²SCAN+rVV10": 0.43, "optB88-vdW": 0.37, "RPBE": 0.55, "range": "0.18 eV, 41% of their mean size (0.06 eV without RPBE)"}, "reaction_energy_eV": {"rev-vdW-DF2": -0.63, "r²SCAN+rVV10": -0.71, "optB88-vdW": -0.62, "RPBE": -0.52, "range": "0.19 eV, 31% of their mean size (0.09 eV without RPBE)", "signs": "agree"}, "rates": {"about": "By transition-state theory, at kT/h over the highest in free energy of the top and the two sides, with no tunnelling, diffusion or count of equivalent paths. Where two fragments meet, a constant is per site, and is to be multiplied by both coverages. The adsorbate's atoms vibrate harmonically on a rigid slab, with imaginary modes and those under 50 cm⁻¹ raised to that, which understates the entropy of what is loosely bound.", "°C": [200, 300, 400], "forward": {"rev-vdW-DF2_zero_point_change_to_the_top_eV": -0.01, "rev-vdW-DF2_prefactor_over_the_top_at_300_°C_per_s": "3.6e+12", "log10_rate_constant_per_s": {"rev-vdW-DF2": [8.1, 8.9, 9.5], "r²SCAN+rVV10": [8.0, 8.8, 9.4], "optB88-vdW": [8.7, 9.4, 9.9], "RPBE": [6.7, 7.8, 8.5], "range": [2.0, 1.6, 1.4], "range_without_RPBE": [0.7, 0.6, 0.5]}}, "backward": {"rev-vdW-DF2_zero_point_change_to_the_top_eV": -0.02, "rev-vdW-DF2_prefactor_over_the_top_at_300_°C_per_s": "6.4e+12", "log10_rate_constant_per_s": {"rev-vdW-DF2": [1.8, 3.8, 5.1], "r²SCAN+rVV10": [0.8, 3.0, 4.4], "optB88-vdW": [2.4, 4.3, 5.6], "RPBE": [1.5, 3.5, 4.9], "range": [1.6, 1.3, 1.2], "range_without_RPBE": [1.6, 1.3, 1.2]}}}, "in_rev-vdW-DF2": {"apart": {"SiHBr*": "Si to 2 Nb and 2 Si; H to 1 Nb", "Br*": "Br to 1 Nb and 1 Si", "SiH*": "Si to 2 Nb and 2 Si"}, "along_the_path": {"before": {"eV_against_the_top_on_the_structures_mesh": -0.02, "parting_Si1–Br3_Å": 2.81, "bonded": "Si to 2 Nb and 1 Si; Br to 1 Nb and 1 Si"}, "top": {"eV_against_the_top_on_the_structures_mesh": 0.0, "parting_Si1–Br3_Å": 3.12, "bonded": "Si to 1 Nb and 1 Si; Br to 1 Nb and 1 Si"}, "after": {"eV_against_the_top_on_the_structures_mesh": -0.39, "parting_Si1–Br3_Å": 4.03, "bonded": "Si to 1 Nb and 2 Si; Br to 1 Nb and 1 Si"}}, "at_the_top": {"bonds_to_the_slab_Å": {"Si1–Si(s)": [2.35], "Si1–Nb(s)": [2.44], "Br3–Si(s)": [2.42], "Br3–Nb(s)": [2.83]}, "own_bonds_Å": {"Si1–H2": 1.5}, "bader_charge_e": -0.57, "bader_charges_e": {"Si1": 0.59, "H2": -0.6, "Br3": -0.56}, "work_function_eV": {"clean": 4.98, "with_it": 4.68}, "d_band_centre_of_the_bonded_atoms_when_clean_eV": 0.62, "largest_move_of_a_slab_atom_Å": 0.18, "wavenumbers_cm-1": "66i 61 84 141 197 328 413 477 2118", "structure_Å": "Si1 0.00 0.00 1.18; H2 0.13 0.05 2.67; Br3 -0.29 -3.04 1.82; Nb(s) -0.47 0.20 -1.20; Si(s) 2.05 -0.31 0.07; Nb(s) 0.95 -2.70 -0.69; Si(s) -1.43 -3.97 -0.10"}}, "run_times": ["a search for a fragment's poses with the learned potential PET-MAD (90 atoms): 153 s on 16 vCPUs (AMD EPYC).", "a search for a step's saddles with the learned potential PET-MAD (90 atoms): 1,687 s on 16 vCPUs (Intel Xeon).", "rev-vdW-DF2 search for a saddle and its ends in our DFT code, with the learned potential PET-MAD choosing the steps, 2 runs (90 atoms): 1,190 to 1,832 s each on 16 vCPUs (Intel Xeon).", "rev-vdW-DF2 relaxation of a slab in our DFT code (87 atoms): 33 s on 16 vCPUs (AMD EPYC).", "rev-vdW-DF2 single point on a slab in our DFT code, with a search for lower electronic states, 3 runs (87 to 90 atoms): 16 to 301 s each on 16 vCPUs (AMD EPYC, Intel Xeon).", "r²SCAN+rVV10 single point on a slab in our DFT code, with a search for lower electronic states, 2 runs (87 to 90 atoms): 89 to 240 s each on 16 vCPUs (AMD EPYC, Intel Xeon).", "optB88-vdW single point on a slab in our DFT code, with a search for lower electronic states, 2 runs (87 to 90 atoms): 41 to 48 s each on 16 vCPUs (AMD EPYC).", "RPBE single point on a slab in our DFT code, with a search for lower electronic states, 2 runs (87 to 90 atoms): 24 to 67 s each on 16 vCPUs (AMD EPYC, Intel Xeon).", "searches for saddles and their ends with a learned potential, and not DFT (90 atoms): 16 s on one shared H100.", "rev-vdW-DF2 force constants of an adsorbate by finite differences in our DFT code (90 atoms): 525 s on 16 vCPUs (Intel Xeon)."]}